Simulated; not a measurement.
{"reaction": "[Fe(H₂O)₆]³⁺ + C₆H₄N₃⁻ ⇌ [Fe(C₆H₅N₃)(OH)(H₂O)₄]²⁺ + H₂O", "what": "Binding of C₆H₄N₃⁻, to give Fe(III) with 1 × benzotriazole, at a net charge of +2", "ligand": {"name": "benzotriazole", "as_a_neutral_molecule": "C₆H₅N₃", "SMILES_without_its_movable_protons,_and_with_its_donors_numbered": "c12ccccc1[n-:1][n:2][n:3]2"}, "about": "An equilibrium in water at 25 °C and infinite dilution, of the sort that decides what wet etches, cleans and polishes dissolve and keep in solution. A complex here has one central atom, and is given in its lowest form found, with whatever number of bound waters that has. Ions and ligands are crossed to fill series, so many of these species would really precipitate, polymerise or react further, or form too slowly to be seen, and none of that is considered.", "series": ["Binding of C₆H₄N₃⁻, to give M(III) with 1 × benzotriazole, at a net charge of +2", "Binding of L, with a charge of −1, to give Fe(III) with 1 × L, at a net charge of +2", "Binding of C₆H₄N₃⁻, to give Fe(III) with n × benzotriazole, at a net charge of +3 − n"], "method": {"solvent": "There are two models of the water, both inside a continuum. The fuller one gives each solute 12 explicit outer waters, beyond any that are bound to its centre. The other has no outer waters. The continuum has no hydrogen bonds, and hydrates small or highly charged ions too weakly, so without outer waters a reaction that neutralises charge is often too favourable by many powers of ten.", "structures": "The learned potential OrbMol-v2, with a cheap continuum and corrections from DFT, searched the number of bound waters, the donors, the protons' places, the shape and the conformation. The lowest forms were then relaxed in B3LYP-D4 by PySCF, in C-PCM water with SMD's radii, with def2-SVP on H to F, def2-TZVP on heavier atoms (less the main groups' f functions), and diffuse functions on N, chalcogens and halogens. They were ranked by their free energy in ωB97M-V, the main method, less 8 kJ/mol for each bound water, which is our estimate of its gain from outer waters. The lowest was given outer waters, as were any close second and any likely form with one or two more bound waters, which may last only among outer ones. The lowest of those was then taken, by that method and the potential's vibrations, or by DFT's own where those were in doubt. It's used in every method. The model with no outer waters uses the form from which that cluster was begun, which needn't be its own lowest. Except under its clusters, a species is described below as it is with no outer waters.", "outer_waters": "The learned potential searched about 250 arrangements of the outer waters on that form, and B3LYP-D4 relaxed the whole of the likeliest cluster in which the solute keeps its protons and ligands. Its vibrations are from one-sided differences of DFT's forces, less the potential's estimate of their anharmonic error. A solute X has the chemical potential of X(H₂O)₁₂, less that of (H₂O)₁₂ at a twelfth of the liquid's concentration. One minimum so stands for the liquid's many arrangements. Bound waters may come off as it relaxes, which leaves more than 12 outer ones, and those further ones are subtracted at water's own chemical potential. The solute's conformation isn't searched again among the waters, so it may keep an inner hydrogen bond that they would really open. A free ligand, or an ion with only water's ligands, usually has the mean of two or three independent searches. Any CCSD(T) value with outer waters is ωB97M-V's, plus what CCSD(T) changes in the reaction without them, in which each proton is for this counted as H₃O⁺ less H₂O. There is none if a species has another form among the waters.", "free_energies": "All methods share the terms for nuclear motion: a rigid rotor with B3LYP-D4's unscaled harmonic vibrations, from differences of its forces, with Grimme's free-rotor entropy for modes under about 100 cm⁻¹. Small imaginary wavenumbers, which waters' nearly free turns often give, count as real. The terms include the spin's multiplicity and the symmetry number, which for a complex and its clusters is that of its donors on the nearest ideal polyhedron, halved if it's chiral and its ligand isn't. A linear complex has the whole molecule's, if that is larger. Other forms, conformers and orbital degeneracy aren't counted. Solutes are at 1 mol/L, and water is the pure liquid.", "stand_ins": "So it searched again, with a closed-shell element standing in for the centre, for the forms of [Fe(C₆H₅N₃)(OH)(H₂O)₄]²⁺. DFT relaxed both results with the real element, and the second was taken if it was clearly lower or a new form.", "energies": "Final energies are single points by PySCF, in the def2-TZVPD basis with density fitting, in SMD's continuum of water at 25 °C, with SMD18's radii for Br and I and at least 2 Å for each metal. Elements past Kr have def2's scalar-relativistic core potentials, and there is no other relativity, no spin–orbit coupling and no counterpoise correction. The second continuum is C-PCM, with 1.2 times the van der Waals radii (1.32 Å for H, and at least 2.4 Å for metals) and no surface tensions. The values in a vacuum are on the same structures. There most ions with two or more negative charges don't bind their last electrons, which only the basis holds in. Open shells are unrestricted. Several fillings of the centre's open shell were tried where its levels lie close.", "water": "With outer waters, a water molecule's chemical potential is the step from (H₂O)₁₂ to (H₂O)₁₃, by the means of about 16 searches of each. Without them, it's that of one molecule in the continuum, at 55.34 mol/L.", "properties": "Charges, spins and Wiberg's bond orders are of ωB97M-V's orbitals in SMD, in intrinsic atomic orbitals that are built on the free atoms' Hartree–Fock orbitals. The frontier levels are that calculation's too, where the lowest empty one is often a diffuse state, and the dipole is about the centre of mass.", "tests": "Of 464 species that were searched again with twice the starts, 13 came out over 14 kJ/mol lower with outer waters, which is 2.5 powers of ten in a constant, and 13 as much higher. The largest fall was 25 kJ/mol. Of 925 searches of outer waters on ions that had several, 1 ended over 25 kJ/mol above their middle one, or the lower of two. Such a stray is left out, but wouldn't be noticed in a complex with a ligand, which nearly always has only one. In 189 reactions with no outer waters, ωB97M-V/def2-QZVPPD was 2.9 kJ/mol from the main method on average (4.2% of their free energies' mean size). In 189 reactions with no outer waters, ωB97M-V by Psi4 was 0.9 kJ/mol from the main method on average (1.3% of their free energies' mean size).", "runs": "The runs below include those on rival forms, whose warnings needn't apply to the forms that are used."}, "doubts": ["Some of these results are doubtful; see the notes after them."], "results": [{"model": "with 12 outer waters", "equation": "[Fe(H₂O)₆]³⁺ + C₆H₄N₃⁻ ⇌ [Fe(C₆H₅N₃)(OH)(H₂O)₄]²⁺ + H₂O", "known_error": "Against 553 binding constants that were measured, or follow from measured constants, ωB97M-V's values with 12 outer waters were 2.5 powers of ten off on average (50% of their mean size), with a mean error of +1.8. The other methods' average misses were: PBE0-D3(BJ) 3.3, r²SCAN-D4 2.9, CCSD(T) 2.5 (on 131). Between like-charged cases that differ only in the ion or the ligand, the 2741 changes were off by 67% of their measured mean size, and 92% of the 1754 of a power of ten or more had the right sign. Within one oxidation state, the 2708 changes were off by 67% of their measured mean size, and 92% of the 1736 of a power of ten or more had the right sign. The check of ωB97M-V, whose marks were 2 powers of ten, 50% and 85%, was missed. For the 270 with a ligand that we class, like this one, as binding by one donor, the mean error was +0.3, with a standard deviation of 1.9. For the 51 with this case's charges, the mean error was +0.3, with a standard deviation of 2.1. For the 19 with this ion, the mean error was +2.4, with a standard deviation of 4.2. Too few have this ligand to give an error for those.", "scatter": "Independent searches of one solute's outer waters scatter by about 6 kJ/mol, which here is a standard deviation of about 1.3 in the value.", "log₁₀ K of binding": {"ωB97M-V": 6.9, "PBE0-D3(BJ)": 6.3, "r²SCAN-D4": 6.1}, "agreement": "The 3 methods agree in sign, and span 0.8, or 12% of ωB97M-V's value. They share the structures and the model of the water, whose errors aren't in that spread."}, {"model": "with no outer waters", "equation": "[Fe(H₂O)₆]³⁺ + C₆H₄N₃⁻ ⇌ [Fe(C₆H₅N₃)(OH)(H₂O)₄]²⁺ + H₂O", "known_error": "Against 553 binding constants that were measured, or follow from measured constants, ωB97M-V's values with no outer waters were 9.3 powers of ten off on average (185% of their mean size), with a mean error of +9.3. The other methods' average misses were: PBE0-D3(BJ) 10.0, r²SCAN-D4 10.1, LC-ωPBE-D3(BJ) 10.4, CCSD(T) 9.1 (on 188). Between like-charged cases that differ only in the ion or the ligand, the 2741 changes were off by 121% of their measured mean size, and 93% of the 1754 of a power of ten or more had the right sign. Within one oxidation state, the 2708 changes were off by 120% of their measured mean size, and 93% of the 1736 of a power of ten or more had the right sign. The check of ωB97M-V, whose marks were 2 powers of ten, 50% and 85%, was missed. For the 270 with a ligand that we class, like this one, as binding by one donor, the mean error was +6.9, with a standard deviation of 5.1. For the 51 with this case's charges, the mean error was +10.5, with a standard deviation of 5.4. For the 19 with this ion, the mean error was +18.2, with a standard deviation of 9.7. Too few have this ligand to give an error for those.", "log₁₀ K of binding": {"ωB97M-V": 19.5, "PBE0-D3(BJ)": 20.9, "r²SCAN-D4": 21.5, "LC-ωPBE-D3(BJ)": 22.4}, "agreement": "The 4 methods agree in sign, and span 2.9, or 15% of ωB97M-V's value. They share the structures and the model of the water, whose errors aren't in that spread.", "in_another_continuum": {"ωB97M-V in C-PCM": 28.5}}], "free_energy's_parts_kJ_per_mol": {"ωB97M-V energy in a vacuum": -1464.5, "ωB97M-V SMD solvation": 1337.6, "B3LYP-D4 nuclear motion, with spin and symmetry": 15.4, "total with no outer waters": -111.5, "ωB97M-V change to the model with outer waters": 72.4, "total with 12 outer waters": -39.1}, "species": [{"species": "[Fe(H₂O)₆]³⁺", "spin": "sextet", "spins_tried": ["sextet"], "ωB97M-V_⟨S²⟩": 8.754, "coordination_number": 6, "shape": "octahedral", "bonds_to_the_centre": [{"donor": "H₂O", "B3LYP-D4_lengths_Å": [2.031, 2.032, 2.033, 2.034, 2.035, 2.036], "ωB97M-V_bond_orders": [0.27, 0.26, 0.27, 0.27, 0.27, 0.27]}], "ωB97M-V_charges_e": {"Fe": 2.03, "H₂O, on average": 0.16}, "ωB97M-V_spin_on_the_centre": 4.42, "most_positive_proton": {"on": "O", "ωB97M-V_charge_e": 0.46, "B3LYP-D4_bond_length_Å": 0.974}, "ωB97M-V_levels_eV": {"highest filled": -12.939, "lowest empty": -2.692}, "ωB97M-V_dipole_D": 3.85, "ωB97M-V_SMD_solvation_energy_kJ_per_mol": -1959.8, "B3LYP-D4_zero_point_energy_kJ_per_mol": 389.2, "symmetry_number": 24, "searched": {"relaxations by the learned potential": 264, "constitutions ranked by DFT": 7, "forms that DFT began to relax": 4}, "its_clusters_with_outer_waters": [{"hydrogen_bonds_given_to_the_outer_waters": 12, "hydrogen_bonds_taken_from_them": 2, "ωB97M-V_charge_on_them_e": 1.03, "B3LYP-D4_bonds_to_the_centre_Å": {"H₂O": [2.023, 2.024, 2.038, 2.044, 2.055, 2.057]}, "ωB97M-V_chemical_potential_less_that_with_no_outer_waters_kJ_per_mol": -102.1}, {"hydrogen_bonds_given_to_the_outer_waters": 12, "hydrogen_bonds_taken_from_them": 1, "ωB97M-V_charge_on_them_e": 1.04, "B3LYP-D4_bonds_to_the_centre_Å": {"H₂O": [2.01, 2.022, 2.025, 2.03, 2.066, 2.083]}, "ωB97M-V_chemical_potential_less_that_with_no_outer_waters_kJ_per_mol": -101.3}, {"hydrogen_bonds_given_to_the_outer_waters": 12, "hydrogen_bonds_taken_from_them": 1, "ωB97M-V_charge_on_them_e": 1.06, "B3LYP-D4_bonds_to_the_centre_Å": {"H₂O": [2.021, 2.022, 2.025, 2.046, 2.066, 2.074]}, "ωB97M-V_chemical_potential_less_that_with_no_outer_waters_kJ_per_mol": -102.6}]}, {"species": "C₆H₄N₃⁻", "spin": "singlet", "ωB97M-V_most_negative_donor's_charge_e": -0.39, "ωB97M-V_levels_eV": {"highest filled": -8.042, "lowest empty": 1.337}, "ωB97M-V_dipole_D": 9.48, "ωB97M-V_SMD_solvation_energy_kJ_per_mol": -246.2, "B3LYP-D4_zero_point_energy_kJ_per_mol": 244.1, "symmetry_number": 2, "searched": {"relaxations by the learned potential": 176, "constitutions ranked by DFT": 1, "forms that DFT began to relax": 2}, "its_clusters_with_outer_waters": [{"hydrogen_bonds_given_to_the_outer_waters": 0, "hydrogen_bonds_taken_from_them": 5, "ωB97M-V_charge_on_them_e": -0.36, "ωB97M-V_chemical_potential_less_that_with_no_outer_waters_kJ_per_mol": -1.6}, {"hydrogen_bonds_given_to_the_outer_waters": 0, "hydrogen_bonds_taken_from_them": 5, "ωB97M-V_charge_on_them_e": -0.35, "ωB97M-V_chemical_potential_less_that_with_no_outer_waters_kJ_per_mol": -9.4}, {"hydrogen_bonds_given_to_the_outer_waters": 0, "hydrogen_bonds_taken_from_them": 4, "ωB97M-V_charge_on_them_e": -0.36, "ωB97M-V_chemical_potential_less_that_with_no_outer_waters_kJ_per_mol": -2.5}]}, {"species": "[Fe(C₆H₅N₃)(OH)(H₂O)₄]²⁺", "spin": "sextet", "spins_tried": ["sextet"], "ωB97M-V_⟨S²⟩": 8.757, "coordination_number": 6, "shape": "octahedral", "opposite_each_other": ["H₂O and H₂O", "H₂O and OH", "H₂O and ring N (like atom 1) of C₆H₅N₃"], "bonds_to_the_centre": [{"donor": "ring N (like atom 1) of C₆H₅N₃", "B3LYP-D4_lengths_Å": [2.112], "ωB97M-V_bond_orders": [0.26]}, {"donor": "OH", "B3LYP-D4_lengths_Å": [1.825], "ωB97M-V_bond_orders": [0.72]}, {"donor": "H₂O", "B3LYP-D4_lengths_Å": [2.099, 2.1, 2.127, 2.168], "ωB97M-V_bond_orders": [0.21, 0.22, 0.2, 0.16]}], "ωB97M-V_charges_e": {"Fe": 1.89, "C₆H₅N₃": 0.18, "OH": -0.54, "H₂O, on average": 0.12}, "ωB97M-V_spin_on_the_centre": 4.29, "the_ligands'_movable_protons_are_on": {"ring N (like atom 1)": 1}, "most_positive_proton": {"on": "O", "ωB97M-V_charge_e": 0.447, "B3LYP-D4_bond_length_Å": 0.972}, "ωB97M-V_levels_eV": {"highest filled": -9.424, "lowest empty": -1.567}, "ωB97M-V_dipole_D": 16.59, "ωB97M-V_SMD_solvation_energy_kJ_per_mol": -837.6, "B3LYP-D4_zero_point_energy_kJ_per_mol": 577.1, "symmetry_number": 1, "searched": {"relaxations by the learned potential": 880, "constitutions ranked by DFT": 79, "forms that DFT began to relax": 21}, "B3LYP-D4_harmonic_wavenumbers_cm⁻¹": "57i 12 48 74 98 104 115 141 150 152 156 170 179 183 184 191 202 216 226 277 296 308 339 357 399 436 440 444 457 470 502 550 578 606 620 630 636 649 653 662 710 774 794 801 886 916 992 1012 1034 1056 1128 1145 1192 1266 1311 1320 1351 1426 1431 1481 1543 1568 1573 1577 1582 1646 1677 3197 3207 3225 3235 3562 3696 3729 3730 3734 3784 3796 3805 3809 3814", "B3LYP-D4_atoms_Å": "Fe 0.000 0.000 0.000; C -3.811 0.945 -1.794; C -5.213 1.019 -1.775; C -5.822 0.599 -0.603; C -5.073 0.124 0.509; C -3.690 0.054 0.490; C -3.060 0.481 -0.693; N -1.737 0.546 -1.070; N -1.646 0.999 -2.289; N -2.862 1.242 -2.732; H -5.779 1.382 -2.633; H -6.911 0.630 -0.528; H -5.612 -0.196 1.404; H -3.112 -0.309 1.339; O -0.577 0.451 1.671; O -0.679 -1.986 0.027; O 0.889 1.867 -0.362; O 1.877 -0.763 0.649; O 0.763 -0.505 -1.965; H 0.314 -0.019 -2.682; H 2.590 -0.105 0.724; H -0.259 -2.603 -0.597; H 1.631 1.910 -0.989; H -0.129 0.153 2.479; H 2.247 -1.497 0.128; H -2.990 1.606 -3.678; H -0.693 -2.431 0.891; H 1.152 2.382 0.420; H 1.715 -0.361 -2.099", "its_clusters_with_outer_waters": [{"hydrogen_bonds_given_to_the_outer_waters": 9, "hydrogen_bonds_taken_from_them": 2, "ωB97M-V_charge_on_them_e": 0.62, "B3LYP-D4_bonds_to_the_centre_Å": {"ring N (like atom 1) of C₆H₅N₃": [2.139], "OH": [1.867], "H₂O": [2.059, 2.064, 2.108, 2.168]}, "ωB97M-V_chemical_potential_less_that_with_no_outer_waters_kJ_per_mol": -43.2}], "the_first_cluster's_B3LYP-D4_atoms_Å": "Fe 0.000 0.000 0.000; C -4.180 0.804 -0.844; C -5.552 0.585 -0.638; C -5.878 -0.346 0.337; C -4.882 -1.037 1.082; C -3.529 -0.819 0.880; C -3.186 0.127 -0.105; N -1.977 0.586 -0.571; N -2.175 1.461 -1.518; N -3.474 1.607 -1.694; H -6.310 1.116 -1.215; H -6.929 -0.559 0.541; H -5.201 -1.761 1.835; H -2.764 -1.346 1.448; O -0.426 -0.108 1.815; O -0.487 -1.949 -0.452; O 0.591 1.978 -0.007; O 1.988 -0.623 0.321; O 0.370 0.123 -2.132; H -0.169 0.818 -2.545; H 2.607 0.091 0.643; H 0.027 -2.413 -1.160; H 1.390 2.173 -0.571; H 0.066 -0.800 2.301; H 2.464 -1.131 -0.392; H -3.827 2.277 -2.418; H -0.523 -2.600 0.312; H 0.825 2.365 0.888; H 1.295 0.243 -2.476; O 3.193 -2.019 -1.627; H 2.477 -2.662 -1.866; H 3.981 -2.542 -1.415; O 3.399 4.967 -2.223; H 2.594 5.359 -2.599; H 4.047 5.010 -2.944; O 2.924 0.305 -2.968; H 3.101 0.272 -3.920; H 3.191 -0.572 -2.598; O -4.451 3.359 -3.588; H -4.234 3.097 -4.497; H -4.105 4.262 -3.504; O 3.549 1.378 1.159; H 4.486 1.191 1.319; H 3.507 1.871 0.302; O 0.800 -5.602 -0.298; H 0.247 -6.361 -0.544; H 1.647 -5.989 -0.023; O 1.004 -3.523 -2.088; H 0.731 -3.771 -2.985; H 0.946 -4.344 -1.542; O 2.915 2.447 -1.246; H 3.032 1.769 -1.949; H 3.102 3.329 -1.646; O -0.415 -3.762 1.472; H 0.301 -3.340 1.999; H 0.024 -4.475 0.959; O 1.468 2.971 2.297; H 2.271 2.416 2.248; H 0.867 2.547 2.956; O 1.462 -2.124 2.624; H 2.145 -2.174 3.309; H 1.875 -1.685 1.849; O -0.470 1.711 3.792; H -0.565 1.054 3.052; H -1.279 2.245 3.766"}], "notes_on_the_results": {"doubts": ["[Fe(C₆H₅N₃)(OH)(H₂O)₄]²⁺: In a cluster with outer waters: It has an imaginary wavenumber of 117i cm⁻¹, which was counted as real, so it may not be a minimum."]}, "run_times": ["a search by a learned potential (OrbMol-v2, with a cheap continuum), with single points by B3LYP-D4 in C-PCM water in PySCF, 3 runs (3 to 22 atoms): 18 to 140 s each on 8 vCPUs (AMD EPYC, Intel Xeon).", "relaxation of the likeliest forms by B3LYP-D4 in C-PCM water, in PySCF (22 atoms): 554 s on 8 vCPUs (AMD EPYC).", "a search by a learned potential (OrbMol-v2, with a cheap continuum), with single points and forces by B3LYP-D4 in C-PCM water in PySCF (22 atoms): 166 s on 8 vCPUs (AMD EPYC).", "relaxation of the likeliest forms by B3LYP-D4 in C-PCM water, in PySCF, 2 runs (3 to 13 atoms): 17 to 59 s each on 4 vCPUs (AMD EPYC).", "vibrations by B3LYP-D4 in C-PCM water, in PySCF, 2 runs (3 to 13 atoms): 5 to 371 s each on 4 vCPUs (AMD EPYC).", "def2-TZVPD single points in PySCF, in four functionals in SMD water, and in ωB97M-V also in C-PCM and a vacuum, 5 runs (3 to 22 atoms): 11 to 854 s each on 4 vCPUs (AMD EPYC).", "vibrations by B3LYP-D4 in C-PCM water, in PySCF (19 atoms): 302 s on 16 vCPUs (AMD EPYC).", "a search of outer waters by a learned potential (OrbMol-v2, with a cheap continuum), 7 runs (49 to 65 atoms): 899 to 2,213 s each on 32 vCPUs (AMD EPYC).", "relaxation with outer waters by B3LYP-D4 in C-PCM water, in PySCF, 6 runs (49 to 55 atoms): 421 to 1,444 s each on 16 vCPUs (AMD EPYC, Intel Xeon).", "vibrations with outer waters by B3LYP-D4 in C-PCM water, in PySCF, 21 runs (49 to 65 atoms): 1,008 to 4,607 s each on 32 vCPUs (AMD EPYC, Intel Xeon).", "def2-TZVPD single points in PySCF, in three functionals in SMD water, 6 runs (49 to 55 atoms): 663 to 1,897 s each on 16 vCPUs (AMD EPYC).", "a search by a learned potential (OrbMol-v2, with a cheap continuum), with single points by B3LYP-D4 in C-PCM water in PySCF (32 atoms): 1,396 s on 16 vCPUs (AMD EPYC).", "relaxation of the likeliest forms by B3LYP-D4 in C-PCM water, in PySCF, 4 runs (29 to 32 atoms): 316 to 1,784 s each on 16 vCPUs (AMD EPYC, Intel Xeon).", "a search by a learned potential (OrbMol-v2, with a cheap continuum), with single points and forces by B3LYP-D4 in C-PCM water in PySCF, 2 runs (29 to 32 atoms): 2,260 to 2,309 s each on 16 vCPUs (AMD EPYC).", "a search by a learned potential (OrbMol-v2, with a cheap continuum and a closed-shell stand-in for the centre), with single points and forces by B3LYP-D4 in C-PCM water in PySCF (29 atoms): 1,981 s on 16 vCPUs (Intel Xeon).", "def2-TZVPD single points in PySCF, in four functionals in SMD water, and in ωB97M-V also in C-PCM and a vacuum, 5 runs (29 atoms): 1,366 to 2,143 s each on 8 vCPUs (AMD EPYC, Intel Xeon).", "vibrations by B3LYP-D4 in C-PCM water, in PySCF (29 atoms): 1,129 s on 32 vCPUs (AMD EPYC).", "relaxation with outer waters by B3LYP-D4 in C-PCM water, in PySCF (65 atoms): 3,217 s on 32 vCPUs (AMD EPYC).", "def2-TZVPD single points in PySCF, in three functionals in SMD water (65 atoms): 2,038 s on 32 vCPUs (AMD EPYC)."]}